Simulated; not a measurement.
{"formula": "C10H8CdN6Se2", "space_group": "P2_1/c", "property": "electric field gradients and quadrupole couplings", "method": {"name": "r²SCAN+rVV10", "program": "dft", "known_error": "In our tests on 74 crystals, 83 quadrupole couplings of various elements lay typically 10% from the measured ones, and within 25% four times in five, though small ones can be far off."}, "notes": ["The gradients are for atoms at rest. Vzz is the tensor's principal value of largest size. A coupling is the size of eQVzz/h, for the isotope's tabulated quadrupole moment Q (Stone, IAEA, INDC(NDS)-0833, 2021). A site's number counts its element's sites in the structure's order.", "Our tests had no ²H, and no ¹⁴N in a molecule. Where water or a CH₃, NH₃ or NH₄ group turns, a measured coupling is an average, and can be far smaller.", "The remaining notes are on the crystal's structure and ground state.", "The gap in r²SCAN+rVV10 is typically 20 to 30% too narrow, by our tests."], "structure": {"cell": {"a": 8.276, "b": 5.965, "c": 13.565, "beta": 92.72}, "sites": [["Cd", "2a", 0, 0, 0], ["C", "4e", 0.0964, 0.0122, 0.6134], ["C", "4e", 0.3016, 0.718, 0.9142], ["C", "4e", 0.3472, 0.0948, 0.9098], ["C", "4e", 0.4678, 0.1642, 0.1524], ["C", "4e", 0.4915, 0.0574, 0.8655], ["N", "4e", 0.1118, 0.1818, 0.5714], ["N", "4e", 0.2514, 0.5751, 0.4341], ["N", "4e", 0.4383, 0.6644, 0.8726], ["H", "4e", 0.2218, 0.583, 0.9344], ["H", "4e", 0.3063, 0.2619, 0.9271], ["H", "4e", 0.3563, 0.2056, 0.1872], ["H", "4e", 0.4306, 0.6947, 0.6536], ["Se", "4e", 0.0714, 0.7544, 0.6779]], "relaxed_in": "r²SCAN+rVV10", "starting_structure": "a measured one from the Crystallography Open Database"}, "values": {"sites": {"Cd": {"Vzz_1e21_V_per_m2": 7.8, "asymmetry": 0.53}, "C1": {"Vzz_1e21_V_per_m2": -3.48, "asymmetry": 0.06}, "C2": {"Vzz_1e21_V_per_m2": 3.21, "asymmetry": 0.77}, "C3": {"Vzz_1e21_V_per_m2": 3.84, "asymmetry": 0.65}, "C4": {"Vzz_1e21_V_per_m2": 4.17, "asymmetry": 0.5}, "C5": {"Vzz_1e21_V_per_m2": 3.19, "asymmetry": 0.05}, "N1": {"Vzz_1e21_V_per_m2": -4.16, "asymmetry": 0.12, "Vzz_axis": "towards a neighbouring C", "isotope": "14N", "quadrupole_coupling_size_MHz": 2.06, "highest_NQR_line_MHz": 1.6}, "N2": {"Vzz_1e21_V_per_m2": -6.83, "asymmetry": 0.22, "Vzz_axis": "at 59° to its shortest bond (to C)", "isotope": "14N", "quadrupole_coupling_size_MHz": 3.37, "highest_NQR_line_MHz": 2.71}, "N3": {"Vzz_1e21_V_per_m2": -9.65, "asymmetry": 0.33, "Vzz_axis": "at 59° to its shortest bond (to C)", "isotope": "14N", "quadrupole_coupling_size_MHz": 4.77, "highest_NQR_line_MHz": 3.97}, "H1": {"Vzz_1e21_V_per_m2": 2.74, "asymmetry": 0.1, "isotope": "2H", "quadrupole_coupling_size_MHz": 0.189, "highest_NQR_line_MHz": 0.147}, "H2": {"Vzz_1e21_V_per_m2": 2.86, "asymmetry": 0.05, "isotope": "2H", "quadrupole_coupling_size_MHz": 0.197, "highest_NQR_line_MHz": 0.151}, "H3": {"Vzz_1e21_V_per_m2": 2.77, "asymmetry": 0.06, "isotope": "2H", "quadrupole_coupling_size_MHz": 0.191, "highest_NQR_line_MHz": 0.146}, "H4": {"Vzz_1e21_V_per_m2": 2.83, "asymmetry": 0.03, "isotope": "2H", "quadrupole_coupling_size_MHz": 0.195, "highest_NQR_line_MHz": 0.148}, "Se": {"Vzz_1e21_V_per_m2": 55.2, "asymmetry": 0.2}}}, "ground_state": {"method": "r²SCAN+rVV10", "program": "dft", "energy_above_hull_meV_per_atom": 276, "magnetic_order": "none"}, "notes_on_the_results": {"notes": ["By Löwdin's projections, N1's p orbital along the axis of Vzz holds 1.47 electrons, and the two across it 1.24 each on average; N2's p orbital along the axis of Vzz holds 1.59 electrons, and the two across it 1.19 each on average; N3's p orbital along the axis of Vzz holds 1.63 electrons, and the two across it 1.14 each on average. These counts move charge from anions to cations, so they compare only between sites with like neighbours, and to about 0.03 electron. In our tests such counts followed large changes of a gradient, but not always those of about 10%.", "The remaining notes are on the crystal's structure and ground state.", "Its volume ends 6% smaller than in the measured structure from which it began. The calculation leaves out thermal and zero-point expansion."]}, "run_times": {"this_property": ["r²SCAN+rVV10 single point with electric field gradients (54 atoms, 60 k-points): 26 s on 16 vCPUs (AMD EPYC).", "r²SCAN+rVV10 single point (54 atoms, 60 k-points): 44 s on 16 vCPUs (AMD EPYC).", "Together these used 19 vCPU-minutes."]}}